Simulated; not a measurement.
{"formula": "IrP3", "space_group": "Im-3", "property": "electronic permittivity and Born charges", "method": {"name": "HSE06 perturbation theory, with the ions held, on the structure from r²SCAN", "program": "dft", "known_error": "In our tests of HSE06 on 19 crystals without moments, the electronic permittivity was typically 2% from the measured one, and at worst 35% too low."}, "notes": ["The indices and the reflectance, at normal incidence, hold well below the gap and above the vibrations, and the polarisability is by Clausius and Mossotti's relation.", "Tensors have x along a and y in the plane of a and b, and a Born tensor is that of the atom at its site's listed position, with a row for each direction of the field.", "The structure's stability wasn't tested in HSE06.", "The values leave out spin–orbit coupling."], "caution": "Some of these results are doubtful; see the notes after them.", "structure": {"cell": {"a": 8.043}, "sites": [["Ir", "8c", 0.25, 0.25, 0.25], ["P", "24g", 0, 0.1392, 0.3542]], "relaxed_in": "r²SCAN", "starting_structure": "a calculated one from the Materials Project"}, "values": {"electronic_permittivity": 11.9, "refractive_index": 3.45, "principal_refractive_indices": [3.446, 3.446, 3.446], "birefringence": 0.0, "reflectance_below_the_gap": 0.303, "electronic_polarisability_Å3_per_formula_unit": 12.2, "electronic_permittivity_tensor": [[11.9, 0, 0], [0, 11.9, 0], [0, 0, 11.9]], "born_charges_e": [{"site": "Ir", "mean": -4.44, "tensor": [[-4.44, -0.21, 0.19], [0.19, -4.44, -0.21], [-0.21, 0.19, -4.44]]}, {"site": "P", "mean": 1.48, "tensor": [[1.16, 0, 0], [0, 1.75, -0.27], [0, -0.16, 1.53]]}]}, "ground_state": {"method": "r²SCAN", "program": "dft", "energy_above_hull_meV_per_atom": 0, "magnetic_order": "none"}, "notes_on_the_results": {"notes": ["Where the gap without exact exchange is narrow or closed, as it is here, HSE06's electronic permittivity can be far off.", "The remaining notes are on the crystal's structure and ground state.", "In r²SCAN, a gap as narrow as this crystal's is often half the real one, or less."]}, "run_times": {"this_property": ["HSE06 single point (16 atoms, 32 k-points): 15 s on 16 vCPUs (AMD EPYC).", "HSE06 DFPT permittivity and Born charges with their ground state (16 atoms, 32 k-points, 432-point k-mesh for the field's response in a reduced basis, 2×2×2 k-mesh for the exact exchange in that response): 20 min on 32 vCPUs (AMD EPYC).", "Together these used 11 vCPU-hours."]}}